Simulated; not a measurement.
{"formula": "Y2C2F", "space_group": "C2/c", "property": "plasma frequency and Fermi velocity", "method": {"name": "r²SCAN", "program": "The DFT code and BoltzTraP2 26.3.1", "known_error": "In our tests on 28 metals, its plasma frequencies missed the measured ones by 13% in the median and were mostly too high, most of all in the magnets Fe and FeSn, at 1.7 and 2.6 times the measured."}, "notes": ["BoltzTraP2 interpolated the bands from 1026 irreducible k-points. The sums over the Fermi surface are at 300 K, without spin–orbit coupling. The plasma frequency is Drude's, unscreened. All electrons are taken to have one mean free path λ, which isn't calculated. Correlations that make electrons heavier are left out."], "values": {"plasma_frequency_eV": 2.6, "rms_fermi_velocity_1e5_m_per_s": 4.16, "resistivity_times_mean_free_path_1e-16_ohm_m2": 31.5, "lowest_plasma_frequency_eV": 1.08, "highest_plasma_frequency_eV": 3.46, "resistivity_times_mean_free_path_along_best_axis_1e-16_ohm_m2": 17.9, "resistivity_times_mean_free_path_along_worst_axis_1e-16_ohm_m2": 174}, "structure": {"cell": {"a": 12.503, "b": 4.274, "c": 6.318, "beta": 108.88}, "sites": [["Y", "8f", 0.1425, 0.1779, 0.111], ["C", "8f", 0.2189, 0.3763, 0.5148], ["F", "4e", 0, 0.9532, 0.25]], "relaxed_in": "r²SCAN", "starting_structure": "a calculated one from the Alexandria database"}, "ground_state": {"method": "r²SCAN", "program": "dft", "energy_above_hull_meV_per_atom": 105, "magnetic_order": "none"}, "notes_on_the_results": {"notes": ["The plasma frequency is 3.46 eV along b, 2.68 at 3° from c and 1.08 at 3° from the normal to the bc plane, with a root mean square of 2.60. On their own k-mesh, these sums have 0.24 states per eV and atom at the Fermi level.", "The resistivity times λ is 17.9 × 10⁻¹⁶ Ω m² along b, 29.5 at 2° from c and 174 at 2° from the normal to the bc plane, with a harmonic mean of 31.5."]}, "run_times": {"this_property": ["r²SCAN single point with band energies, 5 runs (10 atoms, 300 k-points): from 9 s (bands at 364 k-points) to 23 s (bands at 1,026 k-points) on 16 vCPUs, summing to 67 s.", "BoltzTraP2, band interpolation and Boltzmann transport, 3 runs (10 atoms, 2 bands): from 2 s (146 irreducible k-points) to 5 s (1,026 irreducible k-points) on 4 vCPUs (Intel Xeon), summing to 9 s.", "Together these used 18 vCPU-minutes."]}}